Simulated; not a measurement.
{"formula": "Ba8Pd3Au", "space_group": "R-3m", "property": "electric field gradients and quadrupole couplings", "method": {"name": "r²SCAN+rVV10", "program": "our DFT code", "known_error": "These runs use our DFT code's usual PAW data, as the ground state did."}, "notes": ["The gradients are for atoms at rest. Vzz is the tensor's principal value of largest size. A coupling is the size of eQVzz/h, for the isotope's tabulated quadrupole moment Q (Stone, IAEA, INDC(NDS)-0833, 2021). A site's number counts its element's sites in the structure's order.", "Spin–orbit coupling is left out, which can move the gradients at and beside Au. In our tests it moved some heavy elements' by next to nothing, and Bi's in Bi₂Se₃ by over half.", "The gradients are those of the magnetic state, whose order, uneven filling of the orbitals or slight distortion can give a site a gradient or an asymmetry that the structure's symmetry forbids. Where it makes a site's atoms differ, the largest is given. An NQR line leaves out the hyperfine field of that order, which would split it."], "caution": "Some of these results are doubtful; see the notes after them.", "values": {"sites": {"Ba1": {"Vzz_1e21_V_per_m2": 2.94, "asymmetry": 0.0, "isotope": "137Ba", "quadrupole_coupling_size_MHz": 16.8, "highest_NQR_line_MHz": 8.38}, "Ba2": {"Vzz_1e21_V_per_m2": 2.64, "asymmetry": 0.12, "isotope": "137Ba", "quadrupole_coupling_size_MHz": 15.1, "highest_NQR_line_MHz": 7.54}, "Pd": {"Vzz_1e21_V_per_m2": -1.83, "asymmetry": 0.92, "isotope": "105Pd", "quadrupole_coupling_size_MHz": 29.1, "highest_NQR_line_MHz": 7.81}, "Au": {"Vzz_1e21_V_per_m2": -6.19, "asymmetry": 0.0, "Vzz_axis": "along c", "isotope": "197Au", "quadrupole_coupling_size_MHz": 81.9, "highest_NQR_line_MHz": 41.0}}}, "structure": {"cell": {"a": 9.25, "c": 21.79}, "sites": [["Ba", "6c", 0, 0, 0.2454], ["Ba", "18h", 0.1624, 0.8376, 0.0877], ["Pd", "9d", 0.5, 0, 0.5], ["Au", "3b", 0, 0, 0.5]], "relaxed_in": "r²SCAN+rVV10", "starting_structure": "a calculated one from the Alexandria database"}, "ground_state": {"method": "r²SCAN+rVV10", "program": "our DFT code", "energy_above_hull_meV_per_atom": 3, "magnetic_order": "ferromagnetic", "kind_of_order_is_decided_in_this_method": false}, "notes_on_the_results": {"notes": ["The gradient at Pd is what is left of large parts that cancel. In our repeats of gradients over 0.3 × 10²¹ V/m² that passed our other checks, our DFT code's and VASP's sizes differed by over a quarter at 3 of 36 sites of Pd.", "The gradient at Au is less sure than the known error says. Those of linear gold(I) were 11 to 38% too small, and those of square-planar gold(III) up to 1.9 mm/s off, most of all where the measured one is near zero.", "At Ba1, Ba2 and Pd, a coarser mesh of k-points may change the gradient by up to a quarter, or by 0.04 × 10²¹ V/m² where it is small.", "Where the asymmetry is near 1, Vzz's sign and axis say little.", "The remaining notes are on the crystal's structure and ground state.", "The magnetic order is undecided, since no order with opposed spins was tried. DFT often gives a metal weak moments that the real one lacks, so this one's may not be real."]}, "run_times": {"this_property": ["Our DFT code, r²SCAN+rVV10 single point with electric field gradients (12 atoms, 7×7×7 k-mesh, spin-polarised): 72 s on 16 vCPUs (Intel Xeon).", "Our DFT code, r²SCAN+rVV10 single point with electric field gradients on a coarser k-mesh as a check (12 atoms, 243 k-points, spin-polarised): 7.8 min on 4 vCPUs (Intel Xeon).", "Together these used 50 vCPU-minutes."]}}